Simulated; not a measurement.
{"formula": "MoPt", "space_group": "Pmma", "property": "relaxed structure and ground state", "method": {"name": "OFR2", "program": "VASP 6.6.1", "in_general": "The crystal is relaxed with density functional theory in VASP, a plane-wave PAW code, using OFR2, a meta-GGA functional that takes the density's Laplacian in place of the orbitals' kinetic energy, with spin. DFT starts from a learned potential's guess (PET-MAD or PET-OMat) where that lies near the starting structure, and from the starting structure too where the guess goes far. A few collinear magnetic orders are tried wherever a moment survives, and the relaxation keeps the starting symmetry unless such an order lowers it. All this is at 0 K, for perfectly ordered crystals, without zero-point energy, spin–orbit coupling, a Hubbard U or long-range dispersion forces. VASP gives the energies, forces and stresses, and our own optimiser moves the atoms and the cell, with the stress corrected for the finite cutoff. In our tests 14 of 17 magnets with up to four atoms gave a result, for 4 to 38 core-hours each, and most larger ones hadn't after three hours on 16 CPUs. Its stress missed its energy's slope by enough to move the volumes of elemental H, Mn and Fe by 4 to 5%, and its forces on Zr were noisy by up to 0.08 eV/Å. Two elements that it doesn't take here converged in it to energies that seem too low by over 0.1 eV per atom, and a compound could do the same.", "caveats": ["In our tests this functional took one or more elements, which it isn't run on, to energies that seem too low by over 0.1 eV per atom. A compound could do the same."]}, "values": {"volume_Å3_per_atom": 14.95, "density_g_per_cm3": 16.16, "formation_energy_eV_per_atom": -0.354, "band_gap_eV": 0.0, "magnetic_order": "none"}, "structure": {"cell": {"a": 4.46, "b": 2.723, "c": 4.925}, "sites": [["Mo", "2e", 0.25, 0, 0.1633], ["Pt", "2f", 0.25, 0.5, 0.6642]], "relaxed_in": "OFR2", "starting_structure": "a calculated one from the Materials Project", "before_relaxation": {"space_group": "Pmma", "cell": {"a": 4.477, "b": 2.734, "c": 4.958}, "sites": [["Mo", "2e", 0.25, 0, 0.1618], ["Pt", "2f", 0.25, 0.5, 0.6627]]}}, "notes_on_the_results": {"notes": ["Relaxed MoPt: space group Pmma, 4 atoms in the primitive cell, 14.95 Å³ per atom, 16.16 g/cm³", "Neighbours: Mo has 4 Mo (2 at 2.72 and 2 at 2.75 Å) and 8 Pt (4 at 2.75, 2 at 2.81 and 2 at 2.82 Å) [anticuboctahedron]. Pt has 4 Pt (2 at 2.72 and 2 at 2.75 Å) and 8 Mo (4 at 2.75, 2 at 2.81 and 2 at 2.82 Å) [anticuboctahedron].", "Formation energy: −0.354 eV per atom, from bcc Mo (space group Im-3m) and fcc Pt (space group Fm-3m).", "Magnetism: no moments. No lower state came from starting with parallel or opposed spins.", "Band gap (OFR2): none, so it is a metal. The density of states at the Fermi level, averaged over about 0.1 eV, is 0.76 per eV per atom."]}, "run_times": {"this_calculation": ["VASP, OFR2 single point, 9 runs (light settings): from 68 s (4 atoms, 384 k-points) to 7.1 min (8 atoms, 192 k-points, spin-polarised) on 4 vCPUs, summing to 25 min.", "The learned potential PET-OMat, finite-difference Hessian to precondition DFT's relaxation, 2 runs (4 atoms): 10 to 12 s each on 4 vCPUs (AMD EPYC).", "VASP, OFR2 relaxation, 2 runs (4 atoms, 3 steps): 1.8 min (320 k-points) and 4.1 min (1,800 k-points) on 16 vCPUs (AMD EPYC).", "VASP, OFR2 single point with band energies (4 atoms, 672 k-points, bands at 330 k-points): 2.1 min on 16 vCPUs (AMD EPYC).", "Together these used 3.8 vCPU-hours."]}}